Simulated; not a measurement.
{"formula": "Tm4Ni2InGe4", "space_group": "C2/m", "property": "surface energy and work function", "of": {"face": "(1 0 0)", "terminations": ["Ge, with Tm at 0.40 Å beneath it as cut", "In, with Ge at 0.94 Å beneath it as cut"]}, "method": {"name": "r²SCAN on a slab", "program": "our DFT code", "known_error": "In our r²SCAN tests, work functions were 0.2 eV too low on average and up to 0.7 (37 faces of 16 crystals), and five elements' mean surface energies within 21% of measurement; compounds' are untested."}, "notes": ["The surface stress is rough: in our test on one face of a metal, it went from 0.8 to 1.9 N/m with the mesh and the thickness.", "The cut breaks 13.8 Tm–Ge (3.11 Å), 13.8 Tm–In (3.29 to 3.36 Å), 6.9 In–Ge (2.81 to 3.06 Å), 3.5 Ge–Ge (2.48 Å) and 3.5 Tm–Tm (3.59 Å) bonds per nm², for the two new faces together.", "The slab's two sides differ, so its energy and stress are their means, and any pair of numbers is in the order of the terminations.", "The slab is bare and stoichiometric. A learned potential (PET-OMat) chose its cut and starting positions, from which r²SCAN relaxed it, with its middle held. A reconstruction may have been missed, and no other thickness was tried.", "The remaining notes are on the crystal's structure and ground state.", "Tm is calculated as trivalent, with its 4f electrons held in the core, so their moment and levels are left out. Its PAW file is pslibrary's, regenerated with an added f projector that was set by agreement with VASP."], "values": {"mean_surface_energy_J_per_m2": 1.3, "work_function_eV": [4.1, 4.34], "mean_tensile_surface_stress_averaged_over_directions_N_per_m": 1.2, "outer_atoms_move_out_from_slab_middle_A": [{"Ge": 0.04}, {"In": -0.14}]}, "structure": {"cell": {"a": 15.249, "b": 4.169, "c": 6.929, "beta": 108.68}, "sites": [["Tm", "4i", 0.3442, 0, 0.0623], ["Tm", "4i", 0.4072, 0, 0.6071], ["Ni", "4i", 0.2166, 0, 0.6455], ["In", "2a", 0, 0, 0], ["Ge", "4i", 0.065, 0, 0.6631], ["Ge", "4i", 0.2031, 0, 0.2698]], "relaxed_in": "r²SCAN", "starting_structure": "a measured one from the Crystallography Open Database", "slab": {"atoms": 22, "thickness_A": 14.4, "surface_cell": {"a": 4.17, "b": 6.93, "gamma": 90.0}}}, "ground_state": {"method": "r²SCAN", "program": "our DFT code", "energy_above_hull_meV_per_atom": 0, "magnetic_order_without_4f_moments": "none"}, "notes_on_the_results": {"notes": ["Another cut of this face gives 1.27 J/m²."]}, "run_times": {"this_property": ["The learned potential PET-OMat, first guess at the structure, which DFT may not use (11 atoms): 10 s on 4 vCPUs (AMD EPYC).", "The learned potential PET-OMat, screening and relaxations of candidate slabs, 3 runs (at most 112 atoms): from 29 s (1 face) to 3.2 min (15 faces) on 16 vCPUs, summing to 4.7 min.", "Our DFT code, r²SCAN relaxation in a fixed cell, 4 runs (cell with vacuum): from 72 s (33 atoms, 27 k-points, 8 steps) to 2.4 min (55 atoms, 18 k-points, 7 steps) on 16 vCPUs (Intel Xeon), summing to 6.9 min.", "Our DFT code, r²SCAN single point, 8 runs: from 19 s (11 atoms, 1,024 k-points) to 1.8 min (22 atoms, 104 k-points, cell with vacuum) on 16 vCPUs, summing to 11 min.", "Together these used 6.0 vCPU-hours.", "These runs were for 4 cuts of its faces together."]}}